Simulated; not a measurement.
{"step": "cyclo[CCCHCHCH]* → CCHCHCHC*", "face": "Ru(10-11)", "about": "Part of a network of reactions for the thermal atomic layer deposition of Ru on itself. The slab was cut from the crystal at rev-vdW-DF2's lattice (a = 2.711, c = 4.276 Å), and is 6.5 Å thick, with its lowest 50% of atoms held. In rev-vdW-DF2 its surface energy is 10% above that of the lowest face that was tried, (0001). In rev-vdW-DF2's tests of this slab with Cl, CO and an adatom, a finer k-mesh than the energies' moved an energy of adsorption by up to 0.02 eV (1.0%), a wider cell (where the site was the same) by 0.008 eV (0.4%), and more held layers by 0.09 eV (4.8%), where the percentages are of those energies' mean size.", "method": "Plane-wave PAW DFT in our DFT code. rev-vdW-DF2 made the structures and vibrations, from starts that learned potentials proposed, and r²SCAN+rVV10, optB88-vdW and RPBE are single points on those structures. optB88-vdW is close kin to rev-vdW-DF2, so their agreement shows little, and RPBE has no dispersion, so it binds large fragments too weakly. A star marks what is adsorbed. Each fragment is alone in its cell on a clean face, where a film that grows is crowded and rough. Energies are electronic, with no zero-point energy unless they say so. The slab is Ru56, with its lowest 28 atoms held, in a cell of 0.93 nm² by 25 Å, with a dipole correction. Its k-mesh is 2×2 shifted for structures and 3×3 for energies, which are extrapolated from a Gaussian smearing of 0.2 eV. Each energy had a search for lower electronic states. rev-vdW-DF2's also tested for a magnet, and the other methods have spin only where it found one. Wavenumbers are with the slab held still, so by the reduced mass the stretch of a bond to one of its atoms is too low, by up to about half where that atom is much the lighter. Reactants and products are each at their lowest found, and apart, from runs that aren't among those timed here. Atoms count as bonded within 1.22 times the sum of their covalent radii plus 0.1 Å, and hollows of different stacking aren't told apart.", "search": "The learned potential PET-MAD began 18 scans and 40 guesses with the bonds half made, and refined the lowest, which it also tried at 24 other places. Another learned potential climbed from 32 copies of the lowest tops. A second search began from a low pose of cyclo[CCCHCHCH]* that DFT had relaxed. DFT tried 2 of the lowest paths, and a lower one may exist. Moves between sites and conformers are taken to be faster than the step. One calculator jumped between all these structures, which is the likely cause of any warning on its trajectory's energy.", "known_errors": ["Against 15 barriers of small molecules on Ru, Rh, Ir and NiAl, derived from measurements (three are those of functionals that match molecular beams, one of them RPBE), the mean absolute error was 0.41 eV (46% of the mean size) in rev-vdW-DF2, 0.50 (55%) in r²SCAN+rVV10, 0.35 (39%) in optB88-vdW and 0.16 (18%) in RPBE. On average rev-vdW-DF2 put the 7 from the gas 0.56 eV (77%) too low, the 5 splittings on the surface 0.29 eV (31%) too low and the 3 recombinations 0.28 eV (22%) too high. In rev-vdW-DF2, 29 differences between them of over 0.2 eV (0.87 on average) were 58% off, and 86% had the right sign. So rev-vdW-DF2 missed our pass mark (0.2 eV and 25%, with differences under 50% off and 85% right in sign). RPBE met it. Trends between faces are barely tested. No measured case had a halogen, a precursor or a large ligand, or was on Mo or a silicide.", "A random 162 steps were searched again on PET-MAD alone, about three times as hard and from another seed. In rev-vdW-DF2 its top was over 0.1 eV lower (about 14% of a typical barrier) in 24, and that much higher in 11. Only 10 of the lower ones were converged saddles that lead to the products, and those were at most 0.5 eV lower.", "As a test of the program alone, VASP made r²SCAN+rVV10 single points on the same structures for 1099 steps of smaller fragments without spin. Its barriers differed from our DFT code's by a mean 0.004 eV (0.6% of their mean size), and by at most 0.03."], "outcome": "On the lowest proposed path DFT found no saddle, and its start relaxed straight to the products. The top is no stationary point: DFT relaxed it with its reacting coordinates held where PET-MAD's path was highest, and with springs on any other bond within the adsorbate that was about to part.", "top_above_the_reactants_eV": {"rev-vdW-DF2": 0.7, "r²SCAN+rVV10": 0.76, "optB88-vdW": 0.67, "RPBE": 0.42, "range": "0.34 eV, 53% of their mean size (0.09 eV without RPBE)"}, "reaction_energy_eV": {"rev-vdW-DF2": -0.96, "r²SCAN+rVV10": -1.11, "optB88-vdW": -0.91, "RPBE": -0.99, "range": "0.20 eV, 20% of their mean size (0.20 eV without RPBE)", "signs": "agree"}, "rates": {"about": "By transition-state theory, at kT/h over the highest in free energy of the top and the two sides, with no tunnelling, diffusion or count of equivalent paths. Where two fragments meet, a constant is per site, and is to be multiplied by both coverages. The adsorbate's atoms vibrate harmonically on a rigid slab, with imaginary modes and those under 50 cm⁻¹ raised to that, which understates the entropy of what is loosely bound.", "°C": [200, 300, 400], "forward": {"rev-vdW-DF2_zero_point_change_to_the_top_eV": -0.04, "rev-vdW-DF2_prefactor_over_the_top_at_300_°C_per_s": "4.6e+13", "log10_rate_constant_per_s": {"rev-vdW-DF2": [6.5, 7.9, 8.8], "r²SCAN+rVV10": [6.0, 7.4, 8.4], "optB88-vdW": [6.9, 8.2, 9.1], "RPBE": [9.5, 10.3, 10.9], "range": [3.5, 2.9, 2.5], "range_without_RPBE": [0.9, 0.8, 0.7]}}, "backward": {"rev-vdW-DF2_zero_point_change_to_the_top_eV": -0.03, "rev-vdW-DF2_prefactor_over_the_top_at_300_°C_per_s": "2.3e+13", "log10_rate_constant_per_s": {"rev-vdW-DF2": [-4.1, -1.0, 1.2], "r²SCAN+rVV10": [-6.3, -2.8, -0.4], "optB88-vdW": [-3.2, -0.2, 1.8], "RPBE": [-1.4, 1.2, 3.1], "range": [4.9, 4.0, 3.5], "range_without_RPBE": [3.1, 2.6, 2.2]}}}, "in_rev-vdW-DF2": {"apart": {"cyclo[CCCHCHCH]*": "C to 2 Ru (×2); C to 1 Ru (×3)", "CCHCHCHC*": "C to 3 Ru; C to 1 Ru (×2); C to 4 Ru"}, "along_the_path": {"top": {"eV_against_the_top_on_the_structures_mesh": 0.0, "parting_C1–C2_Å": 1.67, "bonded": "C to 3 Ru; C to 4 Ru"}, "after": {"eV_against_the_top_on_the_structures_mesh": -0.53, "parting_C1–C2_Å": 2.51, "bonded": "C to 3 Ru; C to 4 Ru"}}, "at_the_top": {"bonds_to_the_slab_Å": {"C1–Ru(s)": [2.12, 2.12, 2.22], "C2–Ru(s)": [2.19, 2.19, 2.34, 2.35]}, "own_bonds_Å": {"C1–C2": 1.67, "C2–C3": 1.44, "C3–H4": 1.09, "C3–C5": 1.4, "C5–H6": 1.09, "C1–C7": 1.43, "C5–C7": 1.39, "C7–H8": 1.09}, "bader_charge_e": -0.82, "bader_charges_e": {"C1": -0.45, "C2": -0.45, "C3": -0.04, "H4": 0.06, "C5": -0.01, "H6": 0.04, "C7": -0.01, "H8": 0.05}, "work_function_eV": {"clean": 5.2, "with_it": 4.62}, "d_band_centre_of_the_bonded_atoms_when_clean_eV": -1.38, "largest_move_of_a_slab_atom_Å": 0.06, "wavenumbers_cm-1": "70 92 152 158 263 299 364 490 541 696 741 757 804 895 1048 1073 1078 1145 1259 1388 1409 3094 3103 3124", "structure_Å": "C1 0.00 0.00 1.28; C2 -1.66 -0.01 1.10; C3 -2.11 -0.01 2.47; H4 -3.16 -0.01 2.74; C5 -1.04 -0.01 3.38; H6 -1.15 -0.02 4.46; C7 0.17 -0.01 2.70; H8 1.15 -0.01 3.17; Ru(s) -0.37 1.39 -0.27; Ru(s) -0.37 -1.40 -0.27; Ru(s) 1.85 0.00 0.05; Ru(s) -2.99 1.37 0.04; Ru(s) -2.99 -1.39 0.05"}}, "notes": ["Another path has a saddle in rev-vdW-DF2, at +0.14 eV from this top."], "run_times": ["a search for a fragment's poses with the learned potential PET-MAD (64 atoms): 584 s on 16 vCPUs (Intel Xeon).", "a search for a step's saddles with the learned potential PET-MAD, 2 runs (64 atoms): 730 to 1,351 s each on 16 vCPUs (Intel Xeon).", "rev-vdW-DF2 search for a saddle and its ends in our DFT code, with the learned potential PET-MAD choosing the steps, 2 runs (64 atoms): 885 to 1,006 s each on 16 vCPUs (Intel Xeon).", "rev-vdW-DF2 relaxation of a slab in our DFT code (56 atoms): 27 s on 16 vCPUs (AMD EPYC).", "rev-vdW-DF2 single point on a slab in our DFT code, with a search for lower electronic states, 3 runs (56 to 64 atoms): 19 to 581 s each on 16 vCPUs (AMD EPYC, Intel Xeon).", "r²SCAN+rVV10 single point on a slab in our DFT code, with a search for lower electronic states, 2 runs (56 to 64 atoms): 107 to 147 s each on 16 vCPUs (AMD EPYC).", "optB88-vdW single point on a slab in our DFT code, with a search for lower electronic states, 2 runs (56 to 64 atoms): 53 to 68 s each on 16 vCPUs (AMD EPYC, Intel Xeon).", "RPBE single point on a slab in our DFT code, with a search for lower electronic states, 2 runs (56 to 64 atoms): 29 to 88 s each on 16 vCPUs (AMD EPYC, Intel Xeon).", "searches for saddles and their ends with a learned potential, and not DFT (64 atoms): 26 s on one shared H100.", "rev-vdW-DF2 force constants of an adsorbate by finite differences in our DFT code, 2 runs (64 atoms): 261 to 306 s each on 16 vCPUs (AMD EPYC)."]}